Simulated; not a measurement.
{"formula": "SrAl2O4", "space_group": "P2_1", "property": "the band gap in LAK, TASK, mTASK or HLE17, semilocal stand-ins for a hybrid", "method": {"name": "a meta-GGA made for gaps, starting from the crystal as relaxed in r²SCAN", "program": "VASP 6.6.1", "settings": {"functional": "mTASK"}, "run_in": "mTASK", "in_general": "Each meta-GGA is self-consistent on the ground state's structure and magnetic order, without spin–orbit coupling. Against measured gaps, our mean signed errors for s–p semiconductors and for insulators over 4.5 eV were: TASK +0.1 and −0.5 eV, mTASK +0.4 and +0.5, LAK −0.2 and −2.4, HLE17 −0.3 and −1.7, and r²SCAN −0.6 and −2.5. All were low for oxides with empty d shells, and TASK averaged −0.7 in oxides and fluorides. VASP gives the levels, and our own scripts find the band edges. Any check in GPAW calls Libxc through a wrapper of our own for LAK and HLE17, and makes some of its PAW files afresh."}, "values": {"band_gap_in_mTASK_in_eV": 7.63, "excess_of_the_least_direct_gap_over_the_band_gap_in_mTASK_in_eV": 0.09}, "structure": {"cell": {"a": 5.164, "b": 8.808, "c": 8.445, "beta": 93.5}, "sites": [["Sr", "2a", 0.199, 0, 0.0303], ["Sr", "2a", 0.2516, 0.9929, 0.4898], ["Al", "2a", 0.2, 0.323, 0.32], ["Al", "2a", 0.2222, 0.3247, 0.7082], ["Al", "2a", 0.2713, 0.6547, 0.2], ["Al", "2a", 0.2883, 0.662, 0.8099], ["O", "2a", 0.0623, 0.1985, 0.8287], ["O", "2a", 0.0979, 0.8276, 0.7941], ["O", "2a", 0.1016, 0.5093, 0.7322], ["O", "2a", 0.1181, 0.275, 0.5131], ["O", "2a", 0.3439, 0.5027, 0.3282], ["O", "2a", 0.3541, 0.6064, 0.0082], ["O", "2a", 0.4083, 0.1769, 0.2687], ["O", "2a", 0.4369, 0.8218, 0.2639]], "relaxed_in": "r²SCAN", "starting_structure": "a measured one from the Crystallography Open Database"}, "notes_on_the_results": {"notes": ["Band gap in mTASK, by VASP, on the structure that r²SCAN gave: 7.63 eV, indirect, from the zone-boundary point k = (0.5, 0, 0) to Γ. The least direct gap is 7.72 eV, at Γ. Here k is in the reciprocal axes of the conventional cell.", "Band gap in r²SCAN itself, by our DFT code in the ground state: 4.92 eV, indirect, from the zone-boundary point k = (0.5, 0, 0) to Γ."]}, "run_times": {"this_calculation": ["VASP, mTASK ground state and band-edge search (28 atoms, 24 k-points): 15 min on 16 vCPUs (AMD EPYC)."]}}